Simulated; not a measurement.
{"formula": "C18H20CuN4O6", "space_group": "P-1", "property": "band gap", "method": {"name": "HSE06, without phonons or spin–orbit coupling", "program": "dft", "known_error": "In our tests on nine magnetic oxides of copper, HSE06's gap was always wider than the measured one, by 1.4 eV on average."}, "notes": ["The least direct gap is taken within one spin.", "Excitations within a partly filled d shell can absorb light far below this gap.", "Coordinates of k are in the reciprocal axes of the conventional cell.", "The remaining notes are on the crystal's structure and ground state.", "r²SCAN binds monovalent Cu in oxides too weakly against divalent Cu and the metal, by about 0.1 eV for each Cu atom in our test against measurement. So it makes Cu₂O unstable against CuO and Cu, though the real one is stable.", "r²SCAN+rVV10 can choose the wrong magnetic order, or give one to a crystal that really has none."], "caution": "The crystal's structure or ground state is in some doubt; see the notes after the results.", "values": {"band_gap_eV": 3.8, "gap_type": "between opposite spins", "valence_top_at": "zone-boundary point k = (0.5, 0.5, 0.5)", "conduction_bottom_at": "zone-boundary point k = (0, 0, 0.5)", "least_direct_gap_eV": 3.84, "least_direct_gap_at": "zone-boundary point k = (0, 0, 0.5)", "sizes_of_the_largest_moments_within_atomic_spheres_μB": {"Cu": 0.72}}, "structure": {"cell": {"a": 7.643, "b": 7.73, "c": 8.967, "alpha": 65.48, "beta": 71, "gamma": 79.57}, "sites": [["N", "2i", 0.1972, 0.1677, 0.9547], ["N", "2i", 0.2361, 0.4529, 0.3338], ["H", "2i", 0.0419, 0.2958, 0.4826], ["H", "2i", 0.1702, 0.3445, 0.7147], ["H", "2i", 0.1902, 0.8092, 0.564], ["H", "2i", 0.2182, 0.05, 0.4244], ["H", "2i", 0.2302, 0.6065, 0.0824], ["H", "2i", 0.2428, 0.0104, 0.1894], ["H", "2i", 0.4547, 0.5135, 0.6276], ["H", "2i", 0.4694, 0.8309, 0.8771], ["H", "2i", 0.4795, 0.7986, 0.6373], ["H", "2i", 0.48, 0.1447, 0.5808], ["Cu", "1a", 0, 0, 0], ["C", "2i", 0.1395, 0.9984, 0.6885], ["C", "2i", 0.2469, 0.9415, 0.5402], ["C", "2i", 0.2541, 0.3094, 0.8011], ["C", "2i", 0.2939, 0.1246, 0.0675], ["C", "2i", 0.3033, 0.5667, 0.1792], ["C", "2i", 0.4125, 0.4032, 0.7535], ["C", "2i", 0.4547, 0.9099, 0.5206], ["C", "2i", 0.4532, 0.2136, 0.0298], ["C", "2i", 0.4798, 0.6477, 0.1329], ["O", "2i", 0.0226, 0.1376, 0.6706], ["O", "2i", 0.0694, 0.3895, 0.3606], ["O", "2i", 0.1697, 0.8977, 0.8325]], "relaxed_in": "r²SCAN+rVV10", "starting_structure": "a measured one from the Crystallography Open Database"}, "ground_state": {"method": "r²SCAN+rVV10", "program": "dft", "energy_above_hull_meV_per_atom": 265, "band_gap_eV": 1.73, "magnetic_order": "ferromagnetic", "kind_of_order_is_decided_in_this_method": false}, "notes_on_the_results": {"notes": ["The valence top is in the majority spin, and the conduction bottom in the other.", "The remaining notes are on the crystal's structure and ground state.", "Its volume ends 7% smaller and its cell's b ends 6% shorter than in the measured structure from which it began. The calculation leaves out thermal and zero-point expansion.", "The magnetic order is undecided, since the lowest states are too close to rank with confidence. The spins lie 7.6 Å or more apart and hardly couple, so they would be paramagnetic at all but the lowest temperatures.", "The gap depends on the order: in r²SCAN+rVV10 and on the same k-points, another state, with opposed spins and no net moment, has a gap that is 0.09 eV wider."]}, "run_times": {"this_property": ["HSE06 single point with band energies (49 atoms, 18 k-points, bands at 6 k-points, spin-polarised): 88 s on 16 vCPUs (AMD EPYC)."]}}